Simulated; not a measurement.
{"formula": "TlHfPS5", "space_group": "P-1", "property": "electric field gradients and quadrupole couplings", "method": {"name": "r²SCAN+rVV10", "program": "dft", "known_error": "In our tests on 74 crystals, 83 quadrupole couplings of various elements lay typically 10% from the measured ones, and within 25% four times in five, though small ones can be far off."}, "notes": ["The gradients are for atoms at rest. Vzz is the tensor's principal value of largest size. A coupling is the size of eQVzz/h, for the isotope's tabulated quadrupole moment Q (Stone, IAEA, INDC(NDS)-0833, 2021). A site's number counts its element's sites in the structure's order.", "Spin–orbit coupling is left out, which can move the gradients at and beside Tl and Hf. In our tests it moved some heavy elements' by next to nothing, and Bi's in Bi₂Se₃ by over half.", "We haven't compared a gradient at Tl with measurement, so the known error doesn't cover it.", "The remaining notes are on the crystal's structure and ground state.", "The gap in r²SCAN+rVV10 is typically 20 to 30% too narrow, by our tests."], "values": {"sites": {"Tl": {"Vzz_1e21_V_per_m2": -7.31, "asymmetry": 0.15}, "Hf": {"Vzz_1e21_V_per_m2": 6.69, "asymmetry": 0.72, "isotope": "177Hf", "quadrupole_coupling_size_MHz": 545, "highest_NQR_line_MHz": 110}, "P": {"Vzz_1e21_V_per_m2": -2.93, "asymmetry": 0.72}, "S1": {"Vzz_1e21_V_per_m2": 14.4, "asymmetry": 0.05, "Vzz_axis": "towards a neighbouring P", "isotope": "33S", "quadrupole_coupling_size_MHz": 24.2, "highest_NQR_line_MHz": 12.1}, "S2": {"Vzz_1e21_V_per_m2": 2.74, "asymmetry": 0.09, "Vzz_axis": "at 80° to its shortest bond (to Hf)", "isotope": "33S", "quadrupole_coupling_size_MHz": 4.61, "highest_NQR_line_MHz": 2.31}, "S3": {"Vzz_1e21_V_per_m2": 17.1, "asymmetry": 0.11, "Vzz_axis": "towards a neighbouring P", "isotope": "33S", "quadrupole_coupling_size_MHz": 28.7, "highest_NQR_line_MHz": 14.4}, "S4": {"Vzz_1e21_V_per_m2": 16.3, "asymmetry": 0.2, "Vzz_axis": "towards a neighbouring P", "isotope": "33S", "quadrupole_coupling_size_MHz": 27.3, "highest_NQR_line_MHz": 13.7}, "S5": {"Vzz_1e21_V_per_m2": 16.1, "asymmetry": 0.13, "Vzz_axis": "towards a neighbouring P", "isotope": "33S", "quadrupole_coupling_size_MHz": 27.0, "highest_NQR_line_MHz": 13.6}}}, "structure": {"cell": {"a": 6.23, "b": 7.336, "c": 9.195, "alpha": 106.44, "beta": 97.68, "gamma": 91.37}, "sites": [["Tl", "2i", 0.2262, 0.1876, 0.4486], ["Hf", "2i", 0.005, 0.7727, 0.0025], ["P", "2i", 0.2258, 0.5997, 0.2764], ["S", "2i", 0.1038, 0.4387, 0.8194], ["S", "2i", 0.176, 0.9556, 0.8631], ["S", "2i", 0.2668, 0.6739, 0.5027], ["S", "2i", 0.3556, 0.799, 0.1883], ["S", "2i", 0.3501, 0.3436, 0.1773]], "relaxed_in": "r²SCAN+rVV10", "starting_structure": "a guess, made by putting other elements into another crystal's structure, and relaxing or resizing it with learned potentials"}, "ground_state": {"method": "r²SCAN+rVV10", "program": "dft", "energy_above_hull_meV_per_atom": 0, "magnetic_order": "none"}, "notes_on_the_results": {"notes": ["By Löwdin's projections, S3's p orbital along the axis of Vzz holds 1.16 electrons, and the two across it 1.68 each on average; S4's p orbital along the axis of Vzz holds 1.19 electrons, and the two across it 1.66 each on average; S5's p orbital along the axis of Vzz holds 1.19 electrons, and the two across it 1.65 each on average. These counts move charge from anions to cations, so they compare only between sites with like neighbours, and to about 0.03 electron. In our tests such counts followed large changes of a gradient, but not always those of about 10%."]}, "run_times": {"this_property": ["r²SCAN+rVV10 single point with electric field gradients (16 atoms, 105 k-points): 19 s on 16 vCPUs (Intel Xeon).", "r²SCAN+rVV10 single point (16 atoms, 105 k-points): 40 s on 16 vCPUs (Intel Xeon).", "Together these used 16 vCPU-minutes."]}}